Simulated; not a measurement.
{"formula": "La3FeBi", "space_group": "P6_3/mmc", "property": "relaxed structure and formation energy", "method": {"name": "r²SCAN+rVV10", "program": "dft"}, "notes": ["A learned potential took the relaxation's first steps, and DFT finished it. No distortion of lower symmetry was looked for, except any that an order of spins or orbitals brings, so the crystal may be unstable against one.", "The hull is built from a list of measured and predicted phases of these elements, in the same method. Most of those were relaxed by a learned potential and then loosely by DFT, which in a few left the potential's cell as it was.", "In our tests the cohesive energies of 22 transition metals missed by 0.4 eV per atom on average, and a compound carries its elements' errors in proportion.", "Without spin–orbit coupling, which lowers free atoms of Tl, Pb, Bi and Po, the cohesive energy is too high.", "The states at the Fermi level are averaged over about 0.1 eV.", "The formation energy is relative to double hcp La, ferromagnetic bcc Fe and rhombohedral Bi.", "r²SCAN puts the magnetic metals Cr, Fe and Co too low in energy beside many of their compounds, so one that has been made can seem unstable, most of all where that element is among its competing phases. In our tests, the formation energies of CoSb, Co₂P, Zr₂Co, HfCo₂, FeGe, FeSi and Cr₃Si lay about 0.1 to 0.2 eV per atom above measured ones, but those of Pt's alloys with Cr or Fe (CrPt₃, FePt, FePt₃ and Fe₃Pt) lay about as far below."], "caution": "Some of these results are doubtful; see the notes after them.", "values": {"formation_energy_eV_per_atom": -0.386, "energy_above_hull_meV_per_atom": 172, "cohesive_energy_eV_per_atom": 4.42, "band_gap_eV": 0.0, "states_at_fermi_level_per_eV_per_atom": 0.69, "unenhanced_sommerfeld_coefficient_mJ_per_K2_per_mol_of_atoms": 1.62, "density_g_per_cm3": 7.95, "volume_Å3_per_atom": 28.47, "magnetic_order": "antiferromagnetic", "kind_of_order_is_decided_in_this_method": false, "net_moment_μB_per_formula_unit": 0.0, "dimensions_of_bonding": 3, "is_polar": false, "nearest_neighbours_Å": {"La–Fe": 2.69, "La–Bi": 3.61}, "neighbours": {"La": "2 Fe at 2.69 Å (67° apart), 6 La (2 at 3.56 and 4 at 3.72 Å) and 4 Bi (2 at 3.61 and 2 at 3.72 Å)", "Fe": "6 La at 2.69 Å and 2 Fe at 2.97 Å", "Bi": "12 La (6 at 3.61 and 6 at 3.72 Å) [anticuboctahedron]"}, "lowest_mixture_of_other_formulas": [{"formula": "La2Bi", "space_group": "I4/mmm", "share_of_atoms": 0.6, "formation_energy_eV_per_atom": -0.93, "structure_is_from": "the Materials Project"}, {"formula": "Fe", "share_of_atoms": 0.2}, {"formula": "La", "share_of_atoms": 0.2}], "energy_above_that_mixture_meV_per_atom": 172}, "structure": {"cell": {"a": 7.438, "c": 5.942}, "sites": [["La", "6h", 0.8263, 0.6526, 0.25], ["Fe", "2a", 0, 0, 0], ["Bi", "2c", "1/3", "2/3", 0.25]], "relaxed_in": "r²SCAN+rVV10", "before_relaxation": {"source": "a calculated one from the Alexandria database", "space_group": "P6_3/mmc", "cell": {"a": 7.515, "c": 5.983}, "sites": [["La", "6h", 0.8265, 0.653, 0.25], ["Fe", "2a", 0, 0, 0], ["Bi", "2c", "1/3", "2/3", 0.25]]}}, "notes_on_the_results": {"notes": ["Another structure of this formula, one from OQMD in space group R3m, lies 38 meV per atom below the crystal. That structure has a formation energy of −0.424 eV per atom and 28.9 Å³ per atom, and is listed with 5 atoms in its primitive cell. On its own mesh of k-points, that structure's gap is zero in r²SCAN+rVV10.", "The magnetic order is undecided, since the lowest states are too close to rank with confidence. DFT often gives a metal weak moments that the real one lacks, so this one's may not be real.", "Its bands and formation energy have no values with spin–orbit coupling, since the further runs for that didn't find the crystal's magnetic state again. Those runs have no gap, with the coupling or without it."], "on_the_method": {"known_error": "On compounds with a large volume per atom in our tests, it missed measured formation enthalpies by 0.06 eV per atom and volumes by 1.7% on average. Its competing phases and elements may have used any of our builds. Put on one zero, their energies agreed within 0.13 meV per atom in nine of ten, but about one magnetic run in fifty ended in another state."}}, "run_times": {"relaxation_and_ground_state": ["The learned potential PET-OMat, first guess at the structure, which DFT may not use (10 atoms): 8 s on 4 vCPUs (AMD EPYC).", "r²SCAN+rVV10 single point, 7 runs (10 atoms): from 13 s (150 k-points, light settings) to 56 s (150 k-points, spin-polarised, light settings) on 4 vCPUs (Intel Xeon), summing to 4.2 min.", "r²SCAN+rVV10 single point, 17 runs (spin-polarised): from 12 s (10 atoms, 150 k-points, light settings) to 2.0 min (20 atoms, 108 k-points, light settings) on 16 vCPUs, summing to 14 min.", "r²SCAN+rVV10 relaxation, 8 runs (spin-polarised): from 41 s (10 atoms, 175 k-points, 6 steps) to 3.2 min (20 atoms, 72 k-points, 8 steps) on 16 vCPUs, summing to 11 min.", "r²SCAN+rVV10 single point with band energies (20 atoms, 245 k-points, bands at 60 k-points, spin-polarised): 2.2 min on 16 vCPUs (AMD EPYC).", "r²SCAN+rVV10 single point with density of states, 2 runs (20 atoms, 48 k-points, 384-point k-mesh for the density of states, spin-polarised): 2.2 min each on 16 vCPUs (Intel Xeon).", "r²SCAN+rVV10+SOC single point with density of states (20 atoms, 48 k-points, 384-point k-mesh for the density of states): 4.2 min on 16 vCPUs (AMD EPYC).", "Together these used 9.8 vCPU-hours."]}}